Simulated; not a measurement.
{"formula": "Ca(VO)2(PO4)2·4H2O", "space_group": "P1", "property": "Bader charges", "method": {"name": "r²SCAN+U (U = 1 eV on V), with Bader's analysis of the density", "program": "our DFT code", "known_error": "In our tests on over 100 crystals, our DFT code's and VASP's mean charges of an element differed by 0.01 e in the median, and by about 0.3 e at most, in perchlorates, where our DFT code's match a calculation with all the electrons."}, "notes": ["Sites are numbered by element in the order of the structure's list, and are given only where an element's atoms differ by 0.05 e or more.", "A Bader charge is not an oxidation state: in a salt it's usually smaller, and in an alloy it also counts how the atoms share the space.", "Our own script averages the atoms' charges, and gives any maximum of the density on a bond between two like atoms of a non-metal or metalloid to those atoms.", "The remaining notes are on the crystal's structure and ground state.", "r²SCAN+U can choose the wrong magnetic order, or give one to a crystal that really has none.", "A U can give moments to a compound with one d electron that really has none, as it does the metal SrVO₃, and VO₂, whose ions really pair."], "caution": "The crystal's structure or ground state is in some doubt; see the notes after the results.", "structure": {"cell": {"a": 6.343, "b": 6.34, "c": 6.6, "alpha": 72.9, "beta": 85.94, "gamma": 89.7}, "sites": [["Ca", "1a", -0.01, -0.0043, -0.0034], ["V", "1a", 0.206, 0.5335, 0.3622], ["V", "1a", 0.6956, 0.9661, 0.5416], ["H", "1a", 0.1087, 0.5596, 0.9425], ["H", "1a", 0.2989, 0.7265, 0.8581], ["H", "1a", 0.3391, 0.2174, 0.0672], ["H", "1a", 0.3481, 0.2858, 0.8155], ["H", "1a", 0.5467, 0.9977, 0.9304], ["H", "1a", 0.6056, 0.7549, 0.0399], ["H", "1a", 0.8198, 0.469, 0.827], ["H", "1a", 0.8355, 0.4012, 0.077], ["P", "1a", 0.1962, 0.0015, 0.4631], ["P", "1a", 0.6968, 0.5018, 0.4464], ["O", "1a", -0.0005, 0.9774, 0.6214], ["O", "1a", 0.1722, 0.8594, 0.3121], ["O", "1a", 0.2017, 0.6625, 0.9832], ["O", "1a", 0.1996, 0.4609, 0.6148], ["O", "1a", 0.2256, 0.2383, 0.3134], ["O", "1a", 0.346, 0.1603, 0.9438], ["O", "1a", 0.3846, 0.9281, 0.5984], ["O", "1a", 0.5178, 0.5759, 0.2946], ["O", "1a", 0.6527, 0.8838, 0.9197], ["O", "1a", 0.6681, 0.2613, 0.5815], ["O", "1a", 0.7057, 0.6364, 0.6066], ["O", "1a", 0.7401, 0.0263, 0.2884], ["O", "1a", 0.8971, 0.3783, 0.9462], ["O", "1a", 0.9004, 0.5401, 0.2961]], "relaxed_in": "r²SCAN+U (U = 1 eV on V)", "starting_structure": "a calculated one from the Materials Project"}, "values": {"mean_charges_e": {"Ca": 1.69, "V": 2.19, "H": 0.64, "P": 3.88, "O": -1.35}, "charges_of_unlike_sites_e": {"O1": -1.52, "O2": -1.52, "O3": -1.29, "O4": -0.87, "O5": -1.51, "O6": -1.26, "O7": -1.5, "O8": -1.5, "O9": -1.3, "O10": -1.5, "O11": -1.5, "O12": -0.91, "O13": -1.26, "O14": -1.51}, "mean_basin_volumes_Å3": {"Ca": 12.1, "V": 7.4, "H": 1.7, "P": 2.7, "O": 14.8}}, "ground_state": {"method": "r²SCAN+U", "program": "our DFT code", "energy_above_hull_meV_per_atom": 0, "magnetic_order": "ferromagnetic", "kind_of_order_is_decided_in_this_method": false}, "notes_on_the_results": {"notes": ["The remaining notes are on the crystal's structure and ground state.", "The magnetic order is undecided, since the lowest states are too close to rank with confidence."]}, "run_times": {"this_property": ["Our DFT code, r²SCAN+U single point with Bader charges (27 atoms, 180 k-points, spin-polarised): 98 s on 16 vCPUs (AMD EPYC)."]}}